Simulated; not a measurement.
{"formula": "Ca5Ga3", "space_group": "I4/mcm", "property": "shifts of the vibrations at Γ with pressure", "method": {"name": "harmonic modes at Γ, from force constants by displacements in r²SCAN, in cells with 2% less and more volume, with the shape and atoms relaxed, in the same magnetic order", "program": "The DFT code, with our own scripts for the modes and their slopes", "known_error": "In our only test on a metal, Sb, the slope was nearly twice the measured one, while in 14 insulators without moments, half of 62 measured slopes, all under 10 cm⁻¹ per GPa, were met within 0.4."}, "notes": ["A Grüneisen parameter is −d ln ν/d ln V, and a slope is that times the frequency over the bulk modulus, both at zero pressure and 0 K.", "In our tests, two codes' Grüneisen parameters differed by up to 0.15 for lines above 170 cm⁻¹, and mostly by up to 0.4 for those from 90 to 150, and none under 90 was compared. For a line near 90 cm⁻¹ that pressure softens fast, they were −5.9 and −4.4.", "In our tests on 20 non-magnetic metals in r²SCAN, 1.5 times the k-points along each axis changed the highest line's Grüneisen parameter by 3% or less in 18, and by 10 and 14% in the other two.", "The k-points can move a metal's low modes far: in our tests a denser mesh raised one by half in one metal, and made a large imaginary one real in another."], "caution": "Some of these results are doubtful; see the notes after them.", "values": {"highest_mode_slope_cm-1_per_GPa": 5.6, "highest_mode_gruneisen_parameter": 0.82, "least_gruneisen_parameter_of_modes_from_50_cm-1": 0.2, "modes": [{"frequency_cm-1": 62, "symmetry": "A1u", "allowed_in": "neither Raman nor infrared", "gruneisen_parameter": 1.9, "slope_cm-1_per_GPa": 3.6, "kinetic_energy_and_motion": "Ca 100%"}, {"frequency_cm-1": 75, "symmetry": "A2u", "allowed_in": "infrared", "gruneisen_parameter": 2.6, "slope_cm-1_per_GPa": 6.0, "kinetic_energy_and_motion": "Ga 65%, Ca 35%"}, {"frequency_cm-1": 75, "symmetry": "A2g", "allowed_in": "neither Raman nor infrared", "gruneisen_parameter": 1.6, "slope_cm-1_per_GPa": 3.7, "kinetic_energy_and_motion": "Ga 97%"}, {"frequency_cm-1": 75, "symmetry": "B1u", "allowed_in": "neither Raman nor infrared", "gruneisen_parameter": 0.2, "slope_cm-1_per_GPa": 0.5, "kinetic_energy_and_motion": "Ga 74%, Ca 26%"}, {"frequency_cm-1": 88, "symmetry": "B1g", "allowed_in": "Raman", "gruneisen_parameter": 1.2, "slope_cm-1_per_GPa": 3.3, "kinetic_energy_and_motion": "Ga 88%"}, {"frequency_cm-1": 88, "symmetry": "Eu", "allowed_in": "infrared", "gruneisen_parameter": 1.3, "slope_cm-1_per_GPa": 3.5, "kinetic_energy_and_motion": "Ga 95%"}, {"frequency_cm-1": 91, "symmetry": "Eg", "allowed_in": "Raman", "gruneisen_parameter": 0.9, "slope_cm-1_per_GPa": 2.4, "kinetic_energy_and_motion": "Ga 83%, Ca 17%"}, {"frequency_cm-1": 94, "symmetry": "Eu", "allowed_in": "infrared", "gruneisen_parameter": 1.4, "slope_cm-1_per_GPa": 3.9, "kinetic_energy_and_motion": "Ca 57%, Ga 43%"}, {"frequency_cm-1": 103, "symmetry": "Eg", "allowed_in": "Raman", "gruneisen_parameter": 1.4, "slope_cm-1_per_GPa": 4.3, "kinetic_energy_and_motion": "Ga 92%"}, {"frequency_cm-1": 107, "symmetry": "Eu", "allowed_in": "infrared", "gruneisen_parameter": 1.2, "slope_cm-1_per_GPa": 3.8, "kinetic_energy_and_motion": "Ca 62%, Ga 38%"}, {"frequency_cm-1": 109, "symmetry": "A2u", "allowed_in": "infrared", "gruneisen_parameter": 0.9, "slope_cm-1_per_GPa": 2.9, "kinetic_energy_and_motion": "Ca 57%, Ga 43%"}, {"frequency_cm-1": 120, "symmetry": "Eg", "allowed_in": "Raman", "gruneisen_parameter": 1.3, "slope_cm-1_per_GPa": 4.6, "kinetic_energy_and_motion": "Ca 85%"}, {"frequency_cm-1": 120, "symmetry": "A2g", "allowed_in": "neither Raman nor infrared", "gruneisen_parameter": 0.9, "slope_cm-1_per_GPa": 3.4, "kinetic_energy_and_motion": "Ga 90%"}, {"frequency_cm-1": 121, "symmetry": "Eu", "allowed_in": "infrared", "gruneisen_parameter": 1.9, "slope_cm-1_per_GPa": 7.2, "kinetic_energy_and_motion": "Ca 79%, Ga 21%"}, {"frequency_cm-1": 125, "symmetry": "A1g", "allowed_in": "Raman", "gruneisen_parameter": 1.3, "slope_cm-1_per_GPa": 4.9, "kinetic_energy_and_motion": "Ca 95%"}, {"frequency_cm-1": 130, "symmetry": "B2u", "allowed_in": "neither Raman nor infrared", "gruneisen_parameter": 1.2, "slope_cm-1_per_GPa": 4.9, "kinetic_energy_and_motion": "Ca 100%"}, {"frequency_cm-1": 131, "symmetry": "B1g", "allowed_in": "Raman", "gruneisen_parameter": 1.4, "slope_cm-1_per_GPa": 5.7, "kinetic_energy_and_motion": "Ca 88%"}, {"frequency_cm-1": 136, "symmetry": "B1u", "allowed_in": "neither Raman nor infrared", "gruneisen_parameter": 1.6, "slope_cm-1_per_GPa": 6.7, "kinetic_energy_and_motion": "Ca 96%"}, {"frequency_cm-1": 136, "symmetry": "B2g", "allowed_in": "Raman", "gruneisen_parameter": 0.8, "slope_cm-1_per_GPa": 3.3, "kinetic_energy_and_motion": "Ca 99%"}, {"frequency_cm-1": 141, "symmetry": "Eu", "allowed_in": "infrared", "gruneisen_parameter": 1.3, "slope_cm-1_per_GPa": 5.4, "kinetic_energy_and_motion": "Ca 62%, Ga 38%"}, {"frequency_cm-1": 144, "symmetry": "A2u", "allowed_in": "infrared", "gruneisen_parameter": 1.1, "slope_cm-1_per_GPa": 4.7, "kinetic_energy_and_motion": "Ca 78%, Ga 22%"}, {"frequency_cm-1": 147, "symmetry": "Eg", "allowed_in": "Raman", "gruneisen_parameter": 1.5, "slope_cm-1_per_GPa": 6.5, "kinetic_energy_and_motion": "Ca 90%"}, {"frequency_cm-1": 148, "symmetry": "A2g", "allowed_in": "neither Raman nor infrared", "gruneisen_parameter": 1.5, "slope_cm-1_per_GPa": 6.8, "kinetic_energy_and_motion": "Ca 87%"}, {"frequency_cm-1": 161, "symmetry": "A2u", "allowed_in": "infrared", "gruneisen_parameter": 1.1, "slope_cm-1_per_GPa": 5.6, "kinetic_energy_and_motion": "Ca 81%, Ga 19%"}, {"frequency_cm-1": 165, "symmetry": "A1u", "allowed_in": "neither Raman nor infrared", "gruneisen_parameter": 1.1, "slope_cm-1_per_GPa": 5.7, "kinetic_energy_and_motion": "Ca 100%"}, {"frequency_cm-1": 166, "symmetry": "B2g", "allowed_in": "Raman", "gruneisen_parameter": 1.4, "slope_cm-1_per_GPa": 6.9, "kinetic_energy_and_motion": "Ca 71%, Ga 29%"}, {"frequency_cm-1": 167, "symmetry": "B1u", "allowed_in": "neither Raman nor infrared", "gruneisen_parameter": 1.6, "slope_cm-1_per_GPa": 8.2, "kinetic_energy_and_motion": "Ca 78%, Ga 22%"}, {"frequency_cm-1": 179, "symmetry": "Eu", "allowed_in": "infrared", "gruneisen_parameter": 1.19, "slope_cm-1_per_GPa": 6.5, "kinetic_energy_and_motion": "Ca 98%"}, {"frequency_cm-1": 180, "symmetry": "Eg", "allowed_in": "Raman", "gruneisen_parameter": 1.52, "slope_cm-1_per_GPa": 8.3, "kinetic_energy_and_motion": "Ca 100%"}, {"frequency_cm-1": 182, "symmetry": "Eu", "allowed_in": "infrared", "gruneisen_parameter": 1.29, "slope_cm-1_per_GPa": 7.1, "kinetic_energy_and_motion": "Ca 88%"}, {"frequency_cm-1": 183, "symmetry": "A1g", "allowed_in": "Raman", "gruneisen_parameter": 1.44, "slope_cm-1_per_GPa": 8.0, "kinetic_energy_and_motion": "Ca 85%"}, {"frequency_cm-1": 220, "symmetry": "B2g", "allowed_in": "Raman", "gruneisen_parameter": 1.03, "slope_cm-1_per_GPa": 6.9, "kinetic_energy_and_motion": "Ga 70%, Ca 30%"}, {"frequency_cm-1": 224, "symmetry": "A1g", "allowed_in": "Raman", "gruneisen_parameter": 0.82, "slope_cm-1_per_GPa": 5.6, "kinetic_energy_and_motion": "Ga 80%, Ca 20%"}], "bulk_modulus_GPa": 33, "percent_change_of_axes_for_1_percent_of_volume": {"a": 0.3, "c": 0.4}}, "structure": {"cell": {"a": 7.914, "c": 14.886}, "sites": [["Ca", "4c", 0, 0, 0], ["Ca", "16l", 0.1789, 0.6789, 0.1436], ["Ga", "4a", 0, 0, 0.25], ["Ga", "8h", 0.391, 0.891, 0]], "relaxed_in": "r²SCAN", "starting_structure": "a calculated one from the Materials Project"}, "ground_state": {"method": "r²SCAN", "program": "dft", "energy_above_hull_meV_per_atom": 6, "magnetic_order": "ferromagnetic", "kind_of_order_is_decided_in_this_method": false}, "notes_on_the_results": {"notes": ["If it's really a metal, free electrons largely hide the infrared lines.", "A separate calculation of its harmonic spectrum, by frozen waves, found no imaginary mode at its own wavevectors.", "The remaining notes are on the crystal's structure and ground state.", "The magnetic order is undecided, since the lowest states are too close to rank with confidence. DFT often gives a metal weak moments that the real one lacks, so this one's may not be real."]}, "run_times": {"this_property": ["r²SCAN relaxation in a fixed cell, 7 runs (16 atoms, 200 k-points, spin-polarised): from 39 s (2 steps) to 83 s (4 steps) on 16 vCPUs (AMD EPYC), summing to 6.3 min.", "r²SCAN finite-difference Γ-point phonons with their ground state, 3 runs (16 atoms, 200 k-points, spin-polarised): 28 to 30 min each on 16 vCPUs (Intel Xeon), summing to 88 min.", "Together these used 25 vCPU-hours."]}}